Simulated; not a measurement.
{"material": "amorphous Ge₂₂Sb₁₄Sn₅Se₅₉", "nominal_atomic_percent": {"Ge": 22.0, "Sb": 14.0, "Se": 59.0, "Sn": 5.0}, "how_its_cells_were_made": "A learned potential (a NEP) cooled 6 melts of about 100 atoms (starting temperature 1200 K) at 0.7 K/ps, under 0.3 GPa, and another, PET-MAD, annealed them. VASP, in r²SCAN+rVV10 without spin, then relaxed each glass's atoms and volume at 0 K. The melts were cooled under a load, which was chosen to bring six trial glasses near their measured densities. So fast a quench leaves more disorder than a real glass has, and the composition may really crystallise or unmix.", "cell": "Number 4 of 6. One cell's values scatter about the glass's.", "atoms_in_the_cell": {"Ge": 22, "Sb": 14, "Se": 59, "Sn": 5}, "structure": {"method": "A learned potential's quench, last relaxed in r²SCAN+rVV10 by our DFT code.", "cubic_cell_side_angstrom": 14.354, "positions_angstrom": {"Ge": [[5.81, 5.59, 2.13], [6.32, 3.97, 10.02], [8.91, 14.08, 4.16], [10.24, 9.38, 8.07], [1.6, 3.76, 12.0], [4.59, 5.49, 12.92], [3.99, 14.27, 7.95], [0.45, 12.67, 7.43], [12.72, 14.34, 8.7], [10.74, 5.82, 0.16], [0.4, 5.24, 4.85], [6.38, 2.12, 1.06], [6.85, 10.46, 8.06], [2.04, 13.17, 3.58], [3.88, 9.49, 12.32], [8.81, 9.6, 4.87], [13.93, 9.61, 8.22], [3.22, 10.96, 8.95], [12.46, 6.28, 7.58], [14.16, 12.48, 0.94], [5.8, 12.43, 11.61], [2.46, 10.79, 0.84]], "Sb": [[9.64, 2.83, 1.24], [3.31, 0.16, 13.86], [8.32, 5.97, 8.3], [5.6, 9.84, 2.03], [5.02, 7.57, 5.08], [1.8, 6.91, 10.11], [12.14, 7.12, 3.18], [12.14, 1.24, 3.68], [13.43, 6.63, 11.49], [3.22, 3.72, 3.81], [9.76, 2.29, 9.6], [9.9, 12.86, 10.7], [5.64, 13.25, 4.31], [1.3, 1.74, 6.34]], "Se": [[3.03, 12.09, 6.87], [5.73, 5.34, 8.14], [11.73, 9.57, 2.29], [0.85, 10.94, 2.66], [7.47, 11.32, 3.58], [6.19, 10.35, 12.68], [12.19, 2.36, 1.34], [2.42, 4.99, 6.06], [0.29, 7.31, 7.77], [9.63, 11.18, 6.66], [8.44, 9.05, 9.56], [4.02, 9.74, 4.1], [0.2, 13.86, 5.26], [6.97, 7.24, 3.38], [10.89, 7.67, 6.46], [0.91, 0.13, 1.75], [7.28, 12.79, 9.84], [0.23, 7.46, 4.03], [1.16, 11.61, 13.42], [7.15, 8.47, 6.39], [9.69, 2.11, 4.16], [4.55, 7.21, 11.33], [5.77, 0.13, 12.81], [3.62, 12.66, 10.59], [4.98, 3.41, 11.87], [12.0, 9.76, 9.6], [0.66, 3.6, 3.15], [12.99, 6.21, 0.89], [9.44, 3.71, 7.27], [2.04, 4.4, 9.73], [6.48, 6.01, 14.27], [6.47, 3.57, 3.13], [1.07, 10.4, 9.89], [11.38, 13.18, 2.99], [3.55, 6.08, 2.6], [7.05, 0.0, 2.33], [12.8, 4.48, 6.03], [3.34, 8.66, 0.37], [1.64, 1.41, 12.17], [9.49, 5.31, 2.11], [7.09, 14.13, 6.25], [12.49, 2.32, 9.61], [4.64, 9.15, 8.75], [10.06, 14.25, 8.39], [4.35, 12.13, 1.36], [10.03, 7.79, 13.38], [10.31, 11.29, 13.78], [1.74, 0.9, 8.69], [2.4, 5.16, 13.77], [13.68, 4.29, 12.47], [9.66, 0.62, 12.17], [3.91, 2.07, 1.13], [13.81, 10.66, 6.2], [10.28, 3.95, 13.2], [12.9, 13.16, 10.87], [8.2, 5.16, 10.78], [11.66, 5.78, 9.72], [6.69, 1.8, 9.19], [3.78, 1.24, 5.62]], "Sn": [[9.21, 9.5, 1.13], [11.67, 13.48, 0.34], [12.48, 1.14, 12.18], [12.32, 9.3, 13.9], [6.82, 2.62, 6.59]]}}, "density": {"method": "The volume that VASP's r²SCAN+rVV10 gave after the learned potential's quench.", "known_error": "It was about 4% under the measured density in 32 chalcogenide glasses and films.", "g_per_cm3": 4.8}, "thermal_conductivity": {"method": "Calculated by the harmonic theory of Allen and Feldman, in r²SCAN+rVV10 without spin, by our plane-wave PAW DFT code. That relaxed the cell's atoms again at its volume, to 0.003 eV/Å, and found its force constants by perturbation theory, at 300 eV and Γ. They were interpolated to 4×4×4 wavevectors, with the long-ranged forces of the Born charges. A mode's diffusivity sums its couplings to the others by the heat flux, and we gave that sum's delta function a Gaussian's standard deviation of 0.37 meV, which is four spacings of the lower half of the modes. The modes have Bose–Einstein statistics, and the structure is frozen at every temperature. Anharmonicity, the long free paths of sound waves, any electrons' heat and a film's interfaces are left out.", "known_error": "It usually reads low, and it failed its check on changes. For about 35 chalcogenide glasses and films at room temperature, it gave a median of about 0.75 of the measured value, and 0.6 to 1.15 for eight in ten. Most bulk selenides read about 0.7, as did Ge₂Sb₂Te₅, the best-measured film, while one laboratory's films and two Te-rich glasses mostly read high. It followed the changes among bulk Ge–Ga–Se glasses, but among like tellurides it did worse than assuming none. Other temperatures are unchecked, and many such glasses soften or crystallise below 600 K.", "at_300_k_w_per_m_k": 0.162, "along_x_y_and_z_at_300_k_w_per_m_k": [0.169, 0.18, 0.136], "by_temperature_w_per_m_k": {"100 K": 0.145, "150 K": 0.155, "200 K": 0.159, "250 K": 0.161, "300 K": 0.162, "400 K": 0.163, "500 K": 0.164, "600 K": 0.164}}, "dielectric_response": {"method": "Perturbation theory in r²SCAN+rVV10 by our DFT code, on one shifted k-point, with the ions' part from the harmonic modes at Γ. One soft mode can dominate that part in a cell.", "known_error": "These weren't checked against measurements, and defect levels in a quenched cell's gap can inflate them. In 99 chalcogenide cells the electronic constant was a median 6% above that of a method in VASP, and the static one 9%.", "electronic_dielectric_constant": 8.99, "static_dielectric_constant": 20.2, "mean_born_charges_e": {"Ge": 2.48, "Sb": 3.0, "Se": -1.86, "Sn": 2.62}}, "run_times": ["r²SCAN+rVV10 relaxation, perturbation theory with a field and Allen–Feldman sums in our DFT code (100 atoms): 1,119 s on 16 vCPUs (AMD EPYC)."]}